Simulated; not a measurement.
{"series": "The ions of IrClₙ, in the gas", "what_changes": "the number of Cl ligands, n", "about": "These values are gathered from the members' own records, and the series may have further members that aren't given here. A pair of members is compared in the methods that have both. The methods disagree on it if two put it in opposite orders, each by more than any stated margin, and it's otherwise too close to tell if one is within that margin. Signs are counted likewise. A percentage is null where the mean size is within the margin. Agreement between methods doesn't show that they're right.", "quantities": [{"quantity": "the vertical ionisation energy, in eV", "methods_and_checks": ["Single points in PySCF, in a triple-zeta basis with diffuse functions (quadruple zeta for CCSD(T)), on ωB97X-D3(BJ) structures, with a shared spin–orbit shift and, unless the value is vertical, zero-point energy. A member may never have been made. The check that follows covers only the members that are marked as within it. On 24 measured vertical ionisation energies of transition metals' compounds (d⁰ and d¹⁰ halides and oxides, metallocenes and two carbonyls), ωB97M-V is off by a mean of 0.22 eV (2.3%), which passes the limit of 5% that was set beforehand, as do its trends."], "members": [{"member": "IrCl", "note": "The lowest state of IrCl⁺ at the neutral's structure differs from the neutral's by more than one electron's orbital, so a spectrum's first strong band may be another's.", "ωB97M-V": 9.13, "PBE0-D3(BJ)": 9.03, "r²SCAN-D4": 9.11, "B2GP-PLYP-D3(BJ)": 9.12, "CCSD(T)": 9.08}, {"member": "IrCl2", "ωB97M-V": 10.1, "PBE0-D3(BJ)": 9.8, "r²SCAN-D4": 9.73, "B2GP-PLYP-D3(BJ)": 9.91, "CCSD(T)": 10.0}, {"member": "IrCl3", "ωB97M-V": 9.9, "PBE0-D3(BJ)": 9.67, "r²SCAN-D4": 9.42, "B2GP-PLYP-D3(BJ)": 9.62, "CCSD(T)": 9.77}, {"member": "IrCl4", "ωB97M-V": 11.04, "PBE0-D3(BJ)": 10.59, "r²SCAN-D4": 10.33, "B2GP-PLYP-D3(BJ)": 10.82, "CCSD(T)": 10.84}], "agreement": {"margin": 0.05, "all methods": {"on_each_member's_sign": {"agree": 4, "disagree": 0}, "on_each_pair's_order": {"agree": 6, "disagree": 0}}, "PBE0-D3(BJ) against ωB97M-V": {"on_each_member's_sign": {"agree": 4, "disagree": 0}, "on_each_pair's_order": {"agree": 6, "disagree": 0}, "mean_difference": -0.27, "mean_absolute_difference_as_percent_of_the_mean_size": 2.7, "mean_absolute_difference_in_changes_between_members_as_percent_of_their_mean_size": 18.9}, "r²SCAN-D4 against ωB97M-V": {"on_each_member's_sign": {"agree": 4, "disagree": 0}, "on_each_pair's_order": {"agree": 6, "disagree": 0}, "mean_difference": -0.395, "mean_absolute_difference_as_percent_of_the_mean_size": 3.9, "mean_absolute_difference_in_changes_between_members_as_percent_of_their_mean_size": 36.8}, "B2GP-PLYP-D3(BJ) against ωB97M-V": {"on_each_member's_sign": {"agree": 4, "disagree": 0}, "on_each_pair's_order": {"agree": 6, "disagree": 0}, "mean_difference": -0.175, "mean_absolute_difference_as_percent_of_the_mean_size": 1.7, "mean_absolute_difference_in_changes_between_members_as_percent_of_their_mean_size": 14.2}, "CCSD(T) against ωB97M-V": {"on_each_member's_sign": {"agree": 4, "disagree": 0}, "on_each_pair's_order": {"agree": 6, "disagree": 0}, "mean_difference": -0.12, "mean_absolute_difference_as_percent_of_the_mean_size": 1.2, "mean_absolute_difference_in_changes_between_members_as_percent_of_their_mean_size": 8.1}}}, {"quantity": "the adiabatic ionisation energy, in eV", "methods_and_checks": ["Single points in PySCF, in a triple-zeta basis with diffuse functions (quadruple zeta for CCSD(T)), on ωB97X-D3(BJ) structures, with a shared spin–orbit shift and, unless the value is vertical, zero-point energy. A member may never have been made. Each ion has the lowest form that any start reached. Other isomers weren't searched for, and may lie lower. The check that follows covers only the members that are marked as within it. On 23 measured adiabatic ionisation energies of transition metals' compounds (small oxides, carbonyls, Cp compounds and three monofluorides), ωB97M-V is off by a mean of 0.22 eV (2.9%), which passes the limit of 5% that was set beforehand, as do its trends."], "members": [{"member": "IrCl", "ωB97M-V": 9.02, "PBE0-D3(BJ)": 8.96, "r²SCAN-D4": 9.05, "B2GP-PLYP-D3(BJ)": 9.09, "CCSD(T)": 9.03}, {"member": "IrCl2", "ωB97M-V": 10.08, "PBE0-D3(BJ)": 9.77, "r²SCAN-D4": 9.72, "B2GP-PLYP-D3(BJ)": 9.89, "CCSD(T)": 9.98}, {"member": "IrCl3", "note": "The quartet of IrCl3⁺ lies too close to its doublet to be sure of its spin.", "ωB97M-V": 9.59, "PBE0-D3(BJ)": 9.38, "r²SCAN-D4": 9.19, "B2GP-PLYP-D3(BJ)": 9.26, "CCSD(T)": 9.43}, {"member": "IrCl4", "ωB97M-V": 9.42, "PBE0-D3(BJ)": 9.33, "r²SCAN-D4": 9.23, "B2GP-PLYP-D3(BJ)": 9.13, "CCSD(T)": 9.37}], "agreement": {"margin": 0.05, "all methods": {"on_each_member's_sign": {"agree": 4, "disagree": 0}, "on_each_pair's_order": {"agree": 4, "disagree": 0, "too_close_to_tell": 2}}, "PBE0-D3(BJ) against ωB97M-V": {"on_each_member's_sign": {"agree": 4, "disagree": 0}, "on_each_pair's_order": {"agree": 5, "disagree": 0, "too_close_to_tell": 1}, "mean_difference": -0.167, "mean_absolute_difference_as_percent_of_the_mean_size": 1.8, "mean_absolute_difference_in_changes_between_members_as_percent_of_their_mean_size": 26.0}, "r²SCAN-D4 against ωB97M-V": {"on_each_member's_sign": {"agree": 4, "disagree": 0}, "on_each_pair's_order": {"agree": 5, "disagree": 0, "too_close_to_tell": 1}, "mean_difference": -0.23, "mean_absolute_difference_as_percent_of_the_mean_size": 2.6, "mean_absolute_difference_in_changes_between_members_as_percent_of_their_mean_size": 43.6}, "B2GP-PLYP-D3(BJ) against ωB97M-V": {"on_each_member's_sign": {"agree": 4, "disagree": 0}, "on_each_pair's_order": {"agree": 5, "disagree": 0, "too_close_to_tell": 1}, "mean_difference": -0.185, "mean_absolute_difference_as_percent_of_the_mean_size": 2.3, "mean_absolute_difference_in_changes_between_members_as_percent_of_their_mean_size": 38.8}, "CCSD(T) against ωB97M-V": {"on_each_member's_sign": {"agree": 4, "disagree": 0}, "on_each_pair's_order": {"agree": 6, "disagree": 0}, "mean_difference": -0.075, "mean_absolute_difference_as_percent_of_the_mean_size": 0.8, "mean_absolute_difference_in_changes_between_members_as_percent_of_their_mean_size": 16.7}}}, {"quantity": "the adiabatic electron affinity, in eV", "methods_and_checks": ["Single points in PySCF, in a triple-zeta basis with diffuse functions (quadruple zeta for CCSD(T)), on ωB97X-D3(BJ) structures, with a shared spin–orbit shift and, unless the value is vertical, zero-point energy. A member may never have been made. Each ion has the lowest form that any start reached. Other isomers weren't searched for, and may lie lower. The check that follows covers only the members that are marked as within it. On 36 measured adiabatic electron affinities of transition metals' compounds (mostly oxides and carbonyls, with only two halides), ωB97M-V is off by a mean of 0.20 eV (9.8%), which passes the limit of 12% that was set beforehand, as do its trends."], "members": [{"member": "IrCl", "note": "The spin–orbit shift, which is only rough for a transition metal's ions, is 0.16 eV for this value. The doublet of IrCl⁻ lies too close to its quartet to be sure of its spin.", "ωB97M-V": 1.75, "PBE0-D3(BJ)": 1.84, "r²SCAN-D4": 1.94, "B2GP-PLYP-D3(BJ)": 1.87, "CCSD(T)": 1.99}, {"member": "IrCl2", "ωB97M-V": 3.04, "PBE0-D3(BJ)": 2.94, "r²SCAN-D4": 2.88, "B2GP-PLYP-D3(BJ)": 3.06, "CCSD(T)": 3.06}, {"member": "IrCl3", "note": "The quartet of IrCl3⁻ lies too close to its doublet to be sure of its spin.", "ωB97M-V": 3.55, "PBE0-D3(BJ)": 3.27, "r²SCAN-D4": 3.1, "B2GP-PLYP-D3(BJ)": 3.36, "CCSD(T)": 3.46}, {"member": "IrCl4", "ωB97M-V": 4.83, "PBE0-D3(BJ)": 4.41, "r²SCAN-D4": 4.14, "B2GP-PLYP-D3(BJ)": 4.48, "CCSD(T)": 4.65}], "agreement": {"margin": 0.05, "all methods": {"on_each_member's_sign": {"agree": 4, "disagree": 0}, "on_each_pair's_order": {"agree": 6, "disagree": 0}}, "PBE0-D3(BJ) against ωB97M-V": {"on_each_member's_sign": {"agree": 4, "disagree": 0}, "on_each_pair's_order": {"agree": 6, "disagree": 0}, "mean_difference": -0.177, "mean_absolute_difference_as_percent_of_the_mean_size": 6.8, "mean_absolute_difference_in_changes_between_members_as_percent_of_their_mean_size": 17.5}, "r²SCAN-D4 against ωB97M-V": {"on_each_member's_sign": {"agree": 4, "disagree": 0}, "on_each_pair's_order": {"agree": 6, "disagree": 0}, "mean_difference": -0.278, "mean_absolute_difference_as_percent_of_the_mean_size": 11.3, "mean_absolute_difference_in_changes_between_members_as_percent_of_their_mean_size": 30.1}, "B2GP-PLYP-D3(BJ) against ωB97M-V": {"on_each_member's_sign": {"agree": 4, "disagree": 0}, "on_each_pair's_order": {"agree": 6, "disagree": 0}, "mean_difference": -0.1, "mean_absolute_difference_as_percent_of_the_mean_size": 5.2, "mean_absolute_difference_in_changes_between_members_as_percent_of_their_mean_size": 16.6}, "CCSD(T) against ωB97M-V": {"on_each_member's_sign": {"agree": 4, "disagree": 0}, "on_each_pair's_order": {"agree": 6, "disagree": 0}, "mean_difference": -0.0025, "mean_absolute_difference_as_percent_of_the_mean_size": 4.0, "mean_absolute_difference_in_changes_between_members_as_percent_of_their_mean_size": 14.1}}}, {"quantity": "the peak of the total cross section for ionisation by electrons, in Å²", "methods_and_checks": ["The binary-encounter-Bethe (BEB) model, on PySCF's Hartree–Fock orbitals with its threshold moved to DFT's ionisation energy, or on G₀W₀'s levels from ωB97X-D3(BJ). Both have core potentials beyond Ne. On 1 measured peak cross section of a transition metal's compound, BEB on Hartree–Fock's levels is off by 0.30 Å² (2.0%), but that is too few to judge."], "members": [{"member": "IrCl", "BEB on Hartree–Fock's levels": 9.42, "BEB on G₀W₀'s levels": 11.0}, {"member": "IrCl2", "BEB on Hartree–Fock's levels": 10.7, "BEB on G₀W₀'s levels": 12.7}, {"member": "IrCl3", "BEB on Hartree–Fock's levels": 13.4, "BEB on G₀W₀'s levels": 16.2}, {"member": "IrCl4", "BEB on Hartree–Fock's levels": 15.7, "BEB on G₀W₀'s levels": 19.3}], "agreement": {"BEB on G₀W₀'s levels against BEB on Hartree–Fock's levels": {"on_each_member's_sign": {"agree": 4, "disagree": 0}, "on_each_pair's_order": {"agree": 6, "disagree": 0}, "mean_difference": 2.5, "mean_absolute_difference_as_percent_of_the_mean_size": 20.3, "mean_absolute_difference_in_changes_between_members_as_percent_of_their_mean_size": 31.8}}}, {"quantity": "the mean static electronic polarisability, in Å³", "methods_and_checks": ["ωB97M-V without its VV10 term, in PySCF, with all electrons in x2c-TZVPPall and diffuse functions. The polarisability is the electronic part alone, from the dipole in small static fields. The check that follows covers only the members that are marked as within it. On 16 measured polarisabilities (of hydrides, halides, three metallocenes and OsO4), ωB97M-V is off by a mean of 0.31 Å³ (3.6%), which passes the limit of 6% that was set beforehand, as do its trends."], "members": [{"member": "IrCl", "ωB97M-V": 8.21}, {"member": "IrCl2", "ωB97M-V": 10.2}, {"member": "IrCl3", "ωB97M-V": 12.9}, {"member": "IrCl4", "ωB97M-V": 16.8}]}]}